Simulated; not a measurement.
{"formula": "CsH3As4O12", "space_group": "P1", "property": "electric field gradients and quadrupole couplings", "method": {"name": "r²SCAN", "program": "dft", "known_error": "In our tests on 74 crystals, 83 quadrupole couplings of various elements lay typically 10% from the measured ones, and within 25% four times in five, though small ones can be far off."}, "notes": ["The gradients are for atoms at rest. Vzz is the tensor's principal value of largest size. A coupling is the size of eQVzz/h, for the isotope's tabulated quadrupole moment Q (Stone, IAEA, INDC(NDS)-0833, 2021). A site's number counts its element's sites in the structure's order.", "Our tests had no ²H. Where water or a CH₃, NH₃ or NH₄ group turns, a measured coupling is an average, and can be far smaller.", "The remaining notes are on the crystal's structure and ground state.", "The gap in r²SCAN is typically 20 to 30% too narrow, by our tests."], "caution": "Some of these results are doubtful; see the notes after them.", "values": {"sites": {"Cs": {"Vzz_1e21_V_per_m2": -2.83, "asymmetry": 0.66, "isotope": "133Cs", "quadrupole_coupling_size_MHz": 0.235, "highest_NQR_line_MHz": 0.048}, "H1": {"Vzz_1e21_V_per_m2": 3.58, "asymmetry": 0.12, "isotope": "2H", "quadrupole_coupling_size_MHz": 0.248, "highest_NQR_line_MHz": 0.193}, "H2": {"Vzz_1e21_V_per_m2": 3.61, "asymmetry": 0.12, "isotope": "2H", "quadrupole_coupling_size_MHz": 0.249, "highest_NQR_line_MHz": 0.195}, "H3": {"Vzz_1e21_V_per_m2": 1.6, "asymmetry": 0.26, "isotope": "2H", "quadrupole_coupling_size_MHz": 0.111, "highest_NQR_line_MHz": 0.09}, "As1": {"Vzz_1e21_V_per_m2": -9.77, "asymmetry": 0.25, "Vzz_axis": "towards a neighbouring O", "isotope": "75As", "quadrupole_coupling_size_MHz": 73.5, "highest_NQR_line_MHz": 37.1}, "As2": {"Vzz_1e21_V_per_m2": -11.7, "asymmetry": 0.76, "Vzz_axis": "towards a neighbouring O", "isotope": "75As", "quadrupole_coupling_size_MHz": 87.9, "highest_NQR_line_MHz": 48.0}, "As3": {"Vzz_1e21_V_per_m2": -11.1, "asymmetry": 0.97, "isotope": "75As", "quadrupole_coupling_size_MHz": 83.6, "highest_NQR_line_MHz": 47.9}, "As4": {"Vzz_1e21_V_per_m2": -2.34, "asymmetry": 0.35, "Vzz_axis": "at 36° to its shortest bond (to O)", "isotope": "75As", "quadrupole_coupling_size_MHz": 17.6, "highest_NQR_line_MHz": 8.98}, "O1": {"Vzz_1e21_V_per_m2": 15.5, "asymmetry": 0.62, "isotope": "17O", "quadrupole_coupling_size_MHz": 9.62, "highest_NQR_line_MHz": 2.71}, "O2": {"Vzz_1e21_V_per_m2": 14.5, "asymmetry": 0.33, "isotope": "17O", "quadrupole_coupling_size_MHz": 9.0, "highest_NQR_line_MHz": 2.65}, "O3": {"Vzz_1e21_V_per_m2": 14.4, "asymmetry": 0.72, "isotope": "17O", "quadrupole_coupling_size_MHz": 8.91, "highest_NQR_line_MHz": 2.47}, "O4": {"Vzz_1e21_V_per_m2": -12.3, "asymmetry": 0.96, "isotope": "17O", "quadrupole_coupling_size_MHz": 7.62, "highest_NQR_line_MHz": 2.03}, "O5": {"Vzz_1e21_V_per_m2": 13.9, "asymmetry": 0.85, "isotope": "17O", "quadrupole_coupling_size_MHz": 8.63, "highest_NQR_line_MHz": 2.34}, "O6": {"Vzz_1e21_V_per_m2": -14.5, "asymmetry": 0.87, "isotope": "17O", "quadrupole_coupling_size_MHz": 8.98, "highest_NQR_line_MHz": 2.43}, "O7": {"Vzz_1e21_V_per_m2": -14.5, "asymmetry": 0.85, "isotope": "17O", "quadrupole_coupling_size_MHz": 8.98, "highest_NQR_line_MHz": 2.43}, "O8": {"Vzz_1e21_V_per_m2": 13.9, "asymmetry": 0.86, "isotope": "17O", "quadrupole_coupling_size_MHz": 8.62, "highest_NQR_line_MHz": 2.33}, "O9": {"Vzz_1e21_V_per_m2": -11.7, "asymmetry": 1.0, "isotope": "17O", "quadrupole_coupling_size_MHz": 7.23, "highest_NQR_line_MHz": 1.91}, "O10": {"Vzz_1e21_V_per_m2": 14.5, "asymmetry": 0.74, "isotope": "17O", "quadrupole_coupling_size_MHz": 9.0, "highest_NQR_line_MHz": 2.49}, "O11": {"Vzz_1e21_V_per_m2": 13.8, "asymmetry": 0.82, "isotope": "17O", "quadrupole_coupling_size_MHz": 8.54, "highest_NQR_line_MHz": 2.33}, "O12": {"Vzz_1e21_V_per_m2": 15.6, "asymmetry": 0.63, "isotope": "17O", "quadrupole_coupling_size_MHz": 9.66, "highest_NQR_line_MHz": 2.71}}}, "structure": {"cell": {"a": 5.211, "b": 7.187, "c": 8.013, "alpha": 114.93, "beta": 94.51, "gamma": 95.14}, "sites": [["Cs", "1a", -0.0051, -0.0024, -0.0009], ["H", "1a", 0.4665, 0.0279, 0.6833], ["H", "1a", 0.5147, 0.956, 0.3171], ["H", "1a", 0.9671, 0.5163, 0.0232], ["As", "1a", 0.1407, 0.3624, 0.6929], ["As", "1a", 0.3886, 0.6744, 0.5587], ["As", "1a", 0.5905, 0.3085, 0.4472], ["As", "1a", 0.8358, 0.6223, 0.3182], ["O", "1a", 0.1028, 0.7601, 0.4737], ["O", "1a", 0.0926, 0.3577, 0.8911], ["O", "1a", 0.2076, 0.6135, 0.7236], ["O", "1a", 0.3094, 0.4101, 0.3821], ["O", "1a", 0.4038, 0.2376, 0.6127], ["O", "1a", 0.4773, 0.927, 0.735], ["O", "1a", 0.5013, 0.058, 0.267], ["O", "1a", 0.5774, 0.7503, 0.3911], ["O", "1a", 0.6752, 0.5764, 0.6193], ["O", "1a", 0.7733, 0.3704, 0.2771], ["O", "1a", 0.874, 0.6342, 0.1157], ["O", "1a", 0.8805, 0.2255, 0.5255]], "relaxed_in": "r²SCAN", "starting_structure": "a guess, made by putting other elements into another crystal's structure, and relaxing or resizing it with learned potentials"}, "ground_state": {"method": "r²SCAN", "program": "dft", "energy_above_hull_meV_per_atom": 0, "magnetic_order": "none"}, "notes_on_the_results": {"notes": ["By Löwdin's projections, As1's p orbital along the axis of Vzz holds 0.65 electrons, and the two across it 0.65 each on average; As2's p orbital along the axis of Vzz holds 0.66 electrons, and the two across it 0.65 each on average; As3's p orbital along the axis of Vzz holds 0.66 electrons, and the two across it 0.65 each on average. These counts move charge from anions to cations, so they compare only between sites with like neighbours, and to about 0.03 electron. In our tests an imbalance of under 0.2 electron followed the gradient poorly.", "Where the asymmetry is near 1, Vzz's sign and axis say little."]}, "run_times": {"this_property": ["r²SCAN single point with electric field gradients (20 atoms, 160 k-points): 10 s on 16 vCPUs (AMD EPYC).", "r²SCAN single point (20 atoms, 160 k-points): 41 s on 16 vCPUs (Intel Xeon).", "Together these used 14 vCPU-minutes."]}}